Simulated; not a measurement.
{"formula": "SnN2", "space_group": "Pa-3", "property": "elastic stiffness", "method": {"name": "r²SCAN, from the stresses under strains of about 1% with the atoms relaxed, at 0 K", "program": "dft", "known_error": "In our tests of r²SCAN on semiconductors and insulators without moments, the bulk modulus was typically 6% from the measured one (167 crystals), and the shear modulus 4%, mostly too high (57)."}, "notes": ["The constants are the independent ones, in Voigt's notation.", "The first three moduli are a polycrystal's, as Hill's means of Reuss's and Voigt's bounds, and they give the sound speeds and the Debye temperature. The hydrostatic bulk modulus is a single crystal's, in the limit of zero pressure. The minimum conductivity is Cahill's estimate of what vibrations alone would carry in the same solid fully disordered, at high temperature, and isn't the crystal's.", "An elastically stable crystal can still have unstable vibrations.", "The values leave out spin–orbit coupling.", "The remaining notes are on the crystal's structure and ground state.", "The gap in r²SCAN is typically 20 to 30% too narrow, by our tests."], "structure": {"cell": {"a": 5.087}, "sites": [["Sn", "4a", 0, 0, 0], ["N", "8c", 0.4159, 0.4159, 0.4159]], "relaxed_in": "r²SCAN", "starting_structure": "a calculated one from the Open Quantum Materials Database"}, "values": {"bulk_modulus_GPa": 211, "shear_modulus_GPa": 158, "young_modulus_GPa": 379, "poisson_ratio": 0.2, "elastically_stable": true, "elastic_constants_GPa": {"C11": 410, "C12": 112, "C44": 163}, "density_g_per_cm3": 7.4, "hydrostatic_bulk_modulus_GPa": 211, "bulk_modulus_bounds_GPa": [211, 211], "shear_modulus_bounds_GPa": [157, 158], "universal_anisotropy_index": 0.01, "bulk_over_shear_modulus": 1.34, "young_moduli_along_x_y_z_GPa": [362, 362, 362], "linear_compressibilities_along_x_y_z_per_TPa": [1.58, 1.58, 1.58], "longitudinal_sound_speed_km_per_s": 7.54, "transverse_sound_speed_km_per_s": 4.61, "mean_sound_speed_km_per_s": 5.09, "debye_temperature_K": 682, "minimum_lattice_thermal_conductivity_W_per_m_K": 1.9}, "measured": ["Measured: bulk modulus 219 GPa."], "ground_state": {"method": "r²SCAN", "program": "dft", "energy_above_hull_meV_per_atom": 358, "magnetic_order": "none"}, "run_times": {"this_property": ["r²SCAN relaxation in a fixed cell for the elastic constants, 2 runs (12 atoms, 128 k-points, 4 steps): 13 to 14 s each on 4 vCPUs (AMD EPYC 9R45)."]}}